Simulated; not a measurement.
{"stack_from_the_bottom_up": "Ru(0001) | Rh(111), with about 50% of the two first planes' atoms exchanged", "subject": "The electrical resistance and the adhesion of a join of two conductors whose first planes are mixed, as at the floor of a via in a chip's wiring.", "series": ["Joins of Ru(0001) and Rh(111) (what changes is the share of the two first planes' atoms that have changed places)"], "method": {"structure": "Plane-wave PAW r²SCAN in our DFT code, at 0 K, with a smooth cutoff centred on 450 eV and no spin–orbit coupling. The slab has 80 atoms and 50 Å², with vacuum beyond it and a dipole correction. Its crystals share one plane lattice, at which each bulk was relaxed along the normal. Each lead's outer planes keep that bulk's spacing, and the upper ones move as one block. The rest was relaxed with 16 k-points in the plane and 0.2 eV of Gaussian smearing, without spin.", "search": "The learned potentials PET-MAD-XS and PET-MAD proposed forms, in 360 relaxations and short anneals. Those varied each crystal's translation and twin, and the number of each lead's atoms at its face (by whole formula units), which come from or go to its bulk. 2 of 2 independent searches ended within 0.01 J/m² of PET-MAD's lowest. r²SCAN relaxed 6 forms, and in the lowest 4 pairs of atoms were exchanged at random between the two first planes, of 8 and 8 atoms. That was done three times, and the lowest after relaxation is given. The mixing is imposed, and needn't be stable. The faces, their orientation and the repeat were chosen.", "resistance": "Landauer transmission at zero bias between two semi-infinite perfect crystals, from plane-wave PAW DFT in our DFT code, in r²SCAN, PBEsol and LAK (the meta-GGA of Lebeda, Aschebrock and Kümmel), all on one structure. The junction's potential comes from a slab of 160 atoms, with about 15 Å or more of each crystal, k-points that span 38 Å or more, a Gaussian smearing of 0.1 eV and no search for lower electronic states. Each crystal's potential comes from a bulk run of its own. The plane waves fade out smoothly around 450 eV in r²SCAN, 360 eV in PBEsol and 570 eV in LAK. The conductance per area, G, is averaged over the electrons' energies at 300 K, with the atoms at rest, and is summed over 100 inequivalent k-points in r²SCAN, on a fixed mesh of 14×14. With G₁ and G₂ the perfect crystals' ballistic conductances, the specific resistance is 1/G − (1/G₁ + 1/G₂)/2, a formula that takes the arriving electrons' directions to be randomised. 1 fΩ m² is 10⁻¹⁵ Ω m².", "adhesion": "The work of adhesion parts two materials. A bare lead is left with a perfect, pure face, for which any atoms come from or go to its bulk. So it includes the energy of unmixing. Each half keeps the stack's plane lattice, and was shaken and relaxed by r²SCAN, with no search for reconstructions. The energies are single points with 32 k-points and 0.15 eV of smearing, extrapolated to none, each with a search for lower electronic states, which tries other magnetic orders in r²SCAN only. PBEsol and RPBE use r²SCAN's structures, scaled evenly to their own mean volume of the two leads."}, "checks_and_errors": {"resistance": "This method missed its lab check. On sharp joins of 27 pairs of elemental metals, the main method differed from the resistances measured in cold, mostly sputtered multilayers by a factor of 1.8 on average, with 16 too high, and several off by over threefold. A magnet counted by a quarter of the sum of its two spins' resistances. Without the 4 pairs that mix most in those samples the mean factor was 1.6. Where two pairs' measurements differ by over 75%, it ordered them rightly 83% of the time. Through a layer of h-BN it was many orders of magnitude under the one measurement, whose transferred sheet may not have been in clean contact. We found no usable measurement for a conducting liner, a residue or a compound's join. As a second code, SIESTA with TBtrans repeated 88 of our smaller junctions in PBEsol, on the same structures and by the same formula. Of those, 53 had a liner or residue, and 81 were drawn at random. It gave no result on 2 more. It hadn't finished 2 more. Our DFT code's whole resistance differed from SIESTA's by a median 1.9%, and by at most 17%.", "adhesion": "Works of adhesion missed our lab check, on 12 similar pairs, nearly all with Cu. Clean cells at 0 K differed from the measurements, most of which were made hot, by 99% of their size on average (10 too high).", "our_tests_of_these_stacks": "In 12 stacks, longer leads with refined k-points moved the resistance by under 4%, but by 9% through graphene. In eight, denser k-points moved the work by under 1%. The other samples show how much the arrangement matters.", "limits": "Each arrangement is one small periodic patch. A small repeat has no widely spaced misfit dislocations, and fixes the crystals' orientation and strain."}, "layers_in_r²SCAN": {"lower Ru": {"crystal": "hcp", "surface_cells": 8, "principal_strains_in_the_plane_percent": [-0.3, -0.3], "strain_along_the_normal_percent": 0.2}, "upper Rh": {"crystal": "fcc", "surface_cells": 8, "principal_strains_in_the_plane_percent": [0.3, 0.3], "strain_along_the_normal_percent": -0.2, "least_angle_between_its_closest_rows_and_those_of_the_crystal_below_deg": 0}, "atoms_added_to_the_lower_and_the_upper_lead's_perfect_face": [0, 0]}, "resistance": {"by_method": {"r²SCAN": {"specific_resistance_fOhm_m2": 0.306, "conductance_per_fOhm_m2": 1.208, "perfect_crystal's_ballistic_conductance_per_fOhm_m2": {"lower Ru": 1.7, "upper Rh": 2.2}, "percent_of_channels_reflected": {"lower Ru": 28.8, "upper Rh": 45.2}, "percent_that_must_reflect_for_want_of_a_channel_at_the_same_wavevector_of_this_cell": {"lower Ru": 1.0, "upper Rh": 24.0}, "change_in_the_resistance_on_every_other_k_point_percent": -2.9}, "PBEsol": {"specific_resistance_fOhm_m2": 0.306, "conductance_per_fOhm_m2": 1.203, "perfect_crystal's_ballistic_conductance_per_fOhm_m2": {"lower Ru": 1.69, "upper Rh": 2.18}, "percent_of_channels_reflected": {"lower Ru": 28.7, "upper Rh": 44.9}, "percent_that_must_reflect_for_want_of_a_channel_at_the_same_wavevector_of_this_cell": {"lower Ru": 1.0, "upper Rh": 23.0}, "change_in_the_resistance_on_every_other_k_point_percent": -0.9}, "LAK": {"specific_resistance_fOhm_m2": 0.313, "conductance_per_fOhm_m2": 1.202, "perfect_crystal's_ballistic_conductance_per_fOhm_m2": {"lower Ru": 1.7, "upper Rh": 2.23}, "percent_of_channels_reflected": {"lower Ru": 29.3, "upper Rh": 46.0}, "percent_that_must_reflect_for_want_of_a_channel_at_the_same_wavevector_of_this_cell": {"lower Ru": 1.0, "upper Rh": 24.0}, "change_in_the_resistance_on_every_other_k_point_percent": -3.7}}, "range_across_methods_as_percent_of_their_mean": 2.4, "what_it_adds_to_a_via_of_10_by_10_nm_in_r²SCAN_ohm": 3.06, "specific_resistance_if_the_join_scattered_every_electron_at_random_from_r²SCAN's_leads_fOhm_m2": 0.522}, "adhesion": {"lower Ru | upper Rh": {"work_of_adhesion_J_m2": {"r²SCAN": 5.06, "PBEsol": 5.49, "RPBE": 4.22}, "work_functions_of_the_parted_faces_in_r²SCAN_eV": {"lower half": 4.97, "upper half": 5.13}}}, "other_samples": [{"r²SCAN_energy_over_the_given_form_J_m2": 0.018, "r²SCAN_specific_resistance_fOhm_m2": 0.324}, {"r²SCAN_energy_over_the_given_form_J_m2": 0.039, "r²SCAN_specific_resistance_fOhm_m2": 0.327}], "with_copper_for_comparison": {"Cu(111) | Ru(0001)": {"specific_resistance_fOhm_m2": {"r²SCAN": 1.05, "PBEsol": 1.06, "LAK": 1.04}, "work_of_adhesion_J_m2": {"r²SCAN": 3.33, "PBEsol": 3.56, "RPBE": 2.57}}, "Cu(111) | Rh(111)": {"specific_resistance_fOhm_m2": {"r²SCAN": 0.422, "PBEsol": 0.427, "LAK": 0.418}, "work_of_adhesion_J_m2": {"r²SCAN": 3.27, "PBEsol": 3.48, "RPBE": 2.46}}}, "bonds_and_charges_in_r²SCAN": {"lower Ru | upper Rh": {"pairs_of_the_two_materials": {"Ru-Rh": {"shortest_A": 2.63, "within_3.44_A": {"per_nm2": 127.1, "mean_A": 2.68}}}, "atoms_at_the_interface": {"lower Ru": {"Ru": {"atoms": 8, "mean_bader_charge_e": 0.12, "mean_hirshfeld_moment_muB": 0.0}}, "upper Rh": {"Rh": {"atoms": 8, "mean_bader_charge_e": -0.12, "mean_hirshfeld_moment_muB": 0.0}}}}, "the leads' deeper relaxed planes": {"lower Ru": {"Ru": {"atoms": 16, "mean_bader_charge_e": 0.02, "mean_hirshfeld_moment_muB": 0.0}}, "upper Rh": {"Rh": {"atoms": 16, "mean_bader_charge_e": -0.02, "mean_hirshfeld_moment_muB": -0.04}}}, "net_bader_charge_e_per_nm2": {"lower Ru": 2.5, "upper Rh": -2.5}}, "notes": ["r²SCAN found moments of up to 0.3 μB in the stack and 0.4 μB in the upper half, counting the slab's far faces. The other methods' single points lost them, so those moments may be an artefact of r²SCAN."], "structure": {"about": "The relaxed slab. Its first 16 atoms and its next 16 are perfect crystal, which the lower and the upper lead continue.", "cell_A": [[7.1325, 0.0, 0.0], [-1.0189, 7.0594, 0.0], [0.0, 0.0, 33.0]], "atoms_A": [["Ru", 0.0, 0.0, 8.635], ["Ru", 0.509, 2.647, 8.635], ["Ru", 1.019, 5.295, 8.635], ["Ru", 2.547, 0.882, 8.635], ["Ru", 3.057, 3.53, 8.635], ["Ru", 3.566, 6.177, 8.635], ["Ru", 5.095, 1.765, 8.635], ["Ru", 5.604, 4.412, 8.635], ["Ru", -0.509, 5.589, 6.5], ["Ru", 1.019, 1.177, 6.5], ["Ru", 1.528, 3.824, 6.5], ["Ru", 2.038, 6.471, 6.5], ["Ru", 3.566, 2.059, 6.5], ["Ru", 4.076, 4.706, 6.5], ["Ru", 5.604, 0.294, 6.5], ["Ru", 6.114, 2.941, 6.5], ["Rh", 2.542, 0.882, 23.744], ["Rh", -0.005, 0.0, 23.744], ["Rh", 3.561, 6.177, 23.744], ["Rh", 1.014, 5.294, 23.744], ["Rh", 5.599, 4.412, 23.744], ["Rh", 3.052, 3.529, 23.744], ["Rh", 0.504, 2.647, 23.744], ["Rh", 5.09, 1.764, 23.744], ["Rh", 3.561, 2.059, 25.934], ["Rh", 1.014, 1.176, 25.934], ["Rh", 5.599, 0.294, 25.934], ["Rh", 2.033, 6.471, 25.934], ["Rh", -0.515, 5.588, 25.934], ["Rh", 4.071, 4.706, 25.934], ["Rh", 1.523, 3.823, 25.934], ["Rh", 6.108, 2.941, 25.934], ["Ru", 3.552, 6.164, 17.179], ["Ru", 1.036, 5.281, 17.175], ["Ru", 1.522, 3.827, 15.057], ["Ru", 2.043, 6.467, 15.047], ["Ru", 0.516, 2.658, 17.177], ["Ru", 3.034, 3.543, 17.195], ["Ru", 5.594, 0.294, 15.034], ["Ru", 6.123, 2.932, 15.03], ["Ru", -0.003, -0.003, 12.887], ["Ru", 0.513, 2.65, 12.902], ["Ru", 1.025, 5.294, 12.901], ["Ru", 2.547, 0.88, 12.89], ["Ru", 3.055, 3.529, 12.882], ["Ru", 3.565, 6.174, 12.903], ["Ru", 5.097, 1.763, 12.903], ["Ru", 5.606, 4.408, 12.89], ["Ru", -0.509, 5.587, 10.761], ["Ru", 1.017, 1.178, 10.76], ["Ru", 1.528, 3.828, 10.763], ["Ru", 2.042, 6.472, 10.764], ["Ru", 3.568, 2.056, 10.76], ["Ru", 4.074, 4.707, 10.763], ["Ru", 5.604, 0.298, 10.765], ["Ru", 6.118, 2.942, 10.761], ["Rh", 5.604, 4.405, 17.2], ["Rh", 4.071, 4.706, 15.043], ["Rh", 3.569, 2.059, 15.028], ["Rh", 5.092, 1.77, 17.185], ["Rh", 2.541, 0.881, 17.2], ["Rh", -0.001, -0.006, 17.201], ["Rh", -0.501, 5.583, 15.029], ["Rh", 1.009, 1.18, 15.028], ["Rh", -0.496, 5.585, 19.37], ["Rh", 4.064, 4.705, 19.352], ["Rh", 1.524, 3.821, 19.337], ["Rh", 6.123, 2.936, 19.371], ["Rh", 3.562, 2.071, 19.367], ["Rh", 1.007, 1.182, 19.368], ["Rh", 5.589, 0.28, 19.365], ["Rh", 2.039, 6.466, 19.352], ["Rh", 0.507, 6.76, 21.585], ["Rh", 5.092, 5.886, 21.585], ["Rh", 2.548, 5.001, 21.575], ["Rh", -0.007, 4.117, 21.579], ["Rh", 4.58, 3.232, 21.584], ["Rh", 2.038, 2.347, 21.579], ["Rh", 6.625, 1.473, 21.578], ["Rh", 4.079, 0.586, 21.582]]}, "run_times": ["r²SCAN relaxation of a bulk crystal, in our DFT code, 2 runs (1 to 2 atoms): 4 to 7 s each on 8 vCPUs (AMD EPYC).", "r²SCAN relaxation of the bulk crystals on their common plane lattice, in our DFT code (2 atoms): 11 s on 16 vCPUs (AMD EPYC).", "search for the stack's forms with the learned potentials PET-MAD-XS and PET-MAD, 2 runs (80 atoms): 187 to 270 s each on 16 vCPUs (AMD EPYC, Intel Xeon).", "r²SCAN relaxation of the stack, in our DFT code, 9 runs (80 atoms): 169 to 363 s each on 16 vCPUs (AMD EPYC, Intel Xeon).", "r²SCAN single point, in our DFT code, 5 runs (40 to 80 atoms): 545 to 4,558 s each on 16 vCPUs (AMD EPYC, Intel Xeon).", "r²SCAN relaxation of one of the parted halves, in our DFT code, 2 runs (40 atoms): 175 to 180 s each on 16 vCPUs (Intel Xeon).", "PBEsol relaxation of a bulk crystal, in our DFT code, 2 runs (1 to 2 atoms): 9 to 10 s each on 8 vCPUs (AMD EPYC).", "PBEsol single point, in our DFT code, 2 runs (40 atoms): 129 to 173 s each on 16 vCPUs (AMD EPYC).", "RPBE relaxation of a bulk crystal, in our DFT code, 2 runs (1 to 2 atoms): 6 to 7 s each on 8 vCPUs (AMD EPYC).", "RPBE single point, in our DFT code, 2 runs (40 atoms): 123 to 246 s each on 16 vCPUs (AMD EPYC).", "PBEsol single point, in our DFT code (80 atoms): 19 s on one H100.", "RPBE single point, in our DFT code (80 atoms): 18 s on one H100.", "r²SCAN transmission in our DFT code, 3 runs (160 atoms): 81 to 87 s each on one H100.", "PBEsol transmission in our DFT code (160 atoms): 75 s on one H100.", "LAK transmission in our DFT code (160 atoms): 103 s on one H100."]}